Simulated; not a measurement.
{"formula": "LiPbTiF6", "space_group": "Cc", "property": "magnetic ground state among collinear orders", "method": {"name": "r²SCAN+U (U = 1.4 eV on Ti)", "program": "dft", "known_error": "On oxides and halides with a U in our tests, it told rightly whether a magnet has a net moment or is an antiferromagnet in 158 of 184, missed measured ordered moments by 0.3 μB on average, and gave an order to 10 of 11 that really have none. Its competing phases and elements may have used any of our builds. Put on one zero, their energies agreed within 0.13 meV per atom in nine of ten, but about one magnetic run in fifty ended in another state."}, "notes": ["The moments are spins alone, and a site's is that within a sphere whose radius is about 0.4 of its atom's shortest bond.", "The values with spin–orbit coupling rest on a further run, with no atom moved and the spins started along c. All the others leave it out.", "This is the lowest state found from 12 collinear starts.", "In our tests on five chlorides and bromides, the gap in r²SCAN with a U was up to 1.5 eV too narrow. We have tested no fluoride, whose gap may be several eV too narrow.", "With spin–orbit coupling a gap in r²SCAN+U is usually too narrow, so it needn't be nearer the real one than the gap without.", "A U can give moments to a compound with one d electron that really has none, as it does the metal SrVO₃, and VO₂, whose ions really pair.", "With a U, an order of the d orbitals can distort a crystal far more than it really does."], "caution": "Some of these results are doubtful; see the notes after them.", "values": {"magnetic_order": "ferromagnetic", "kind_of_order_is_decided_in_this_method": false, "net_moment_μB_per_formula_unit": 1.0, "magnetisation_T": 0.092, "site_moments_μB": {"Ti": 0.71}, "with_spin_orbit": {"sizes_of_spin_moments_μB": {"Ti": 0.71}, "net_spin_moment_μB_per_formula_unit": 1.0}, "without_it_on_the_same_k_points": {"sizes_of_spin_moments_μB": {"Ti": 0.71}, "net_spin_moment_μB_per_formula_unit": 1.0}}, "structure": {"cell": {"a": 5.301, "b": 9.093, "c": 10.542, "beta": 90.27}, "sites": [["Li", "4a", 0, 0.1708, 0], ["Pb", "4a", 0.0121, 0.4985, 0.7498], ["Ti", "4a", 0.006, 0.1657, 0.4998], ["F", "4a", 0.1339, 0.0044, 0.6003], ["F", "4a", 0.1863, 0.314, 0.6074], ["F", "4a", 0.1907, 0.319, 0.1044], ["F", "4a", 0.3177, 0.1813, 0.3952], ["F", "4a", 0.3301, 0.19, 0.8984], ["F", "4a", 0.3702, 0.499, 0.393]], "relaxed_in": "r²SCAN+U (U = 1.4 eV on Ti)", "starting_structure": "a calculated one from the Alexandria database"}, "ground_state": {"method": "r²SCAN+U", "program": "dft", "energy_above_hull_meV_per_atom": 9}, "notes_on_the_results": {"notes": ["The lowest orders that were compared lie within 1 meV per magnetic atom of each other, so in this method the crystal would order only below about 10 K, if at all, unless other pairs of spins couple more strongly.", "The crystal's relaxation began in space group P-31c with 18 atoms in the primitive cell, and didn't keep that symmetry.", "The magnetic order is undecided, since the lowest states are too close to rank with confidence. One of them has opposed spins and no net moment, and the values are for another.", "The electrons with a U may settle in several states, and this is the lowest that a search found in this cell. The orbitals with a U have less symmetry than the starting structure, and the atoms were free to follow."]}}